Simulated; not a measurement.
{"formula": "HfMn2", "space_group": "R-3m", "property": "magnetic moments under pressure", "method": {"name": "r²SCAN, from cells of slightly less and more volume with the shape and atoms relaxed, at 0 K", "program": "dft", "known_error": "In our tests of r²SCAN on three strongly magnetic metals, the net moment's fall with pressure was within 12% of the measured one in two of them, but three times too small in YFe₂, and in 29 crystals whose d ln m/d ln V was 1 or more, another meta-GGA found no magnetic order in half, and typically differed by a factor of two in the rest."}, "notes": ["r²SCAN can give V, Cr or Mn moments that are too large, or that the real metal lacks, and may then make it far too soft. In one test, on ten metals in which a third or more of the atoms were of those elements and had at least 1 μB, three bulk moduli were 24 to 43% below the measured ones, and the rest within 18%.", "The values leave out spin–orbit coupling.", "The remaining notes are on the crystal's structure and ground state.", "r²SCAN can give a metal moments that are too large, or that the real one lacks, and can choose the wrong order."], "structure": {"cell": {"a": 5.185, "c": 12.025}, "sites": [["Hf", "6c", 0, 0, 0.3744], ["Mn", "3a", 0, 0, 0], ["Mn", "9d", 0.5, 0, 0.5]], "relaxed_in": "r²SCAN", "starting_structure": "a calculated one from the Open Quantum Materials Database"}, "values": {"log_moment_slope_with_log_volume": 2.35, "hydrostatic_bulk_modulus_GPa": 66.5}, "ground_state": {"method": "r²SCAN", "program": "dft", "energy_above_hull_meV_per_atom": 40, "magnetic_order": "ferrimagnetic"}, "notes_on_the_results": {"notes": ["With 2% less and more volume (steps of 0.02 in ln V), and the shape and atoms relaxed, in the same magnetic order, the pressure changes by +1.39 and −1.27 GPa, which is a bulk modulus of 66.5 GPa. Each 1% of volume changes a by 0.34% and c by 0.33%.", "The integral of the spin density's size, which is 2.27 μB per atom, changes by −4.90% when squeezed and by +4.48% when stretched, so d ln m/d ln V is 2.35. The net moment changes by −0.057 and +0.067 μB per formula unit.", "The remaining notes are on the crystal's structure and ground state.", "The crystal's relaxation began in space group Fd-3m with 6 atoms in the primitive cell, and didn't keep that symmetry.", "The crystal lies 40 meV per atom above another structure of this formula, a measured one (COD 1523075) in space group P6_3/mmc."]}, "run_times": {"this_property": ["r²SCAN relaxation in a fixed cell, 5 runs (6 atoms, 1,024 k-points, spin-polarised): from 7 s (1 step) to 24 s (3 steps) on 16 vCPUs (Intel Xeon), summing to 73 s."]}}